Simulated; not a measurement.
{"formula": "FeGeOSe", "space_group": "P2_12_12_1", "property": "effective masses", "method": {"name": "r²SCAN without spin–orbit coupling or phonons, as the bare bands' conductivity masses, averaged over each edge's carriers at 300 K", "program": "The DFT code and BoltzTraP2 26.3.1", "known_error": "We have no test on magnets or on bands as narrow as its holes', whose masses depend strongly on the functional, and whose real carriers often hop as small polarons."}, "notes": ["A carrier's mass is the harmonic mean over directions.", "The distance to the next band is the least at one k-point, among the states within 0.1 eV of the edge.", "The moments are held in their order, which a real crystal may have lost at 300 K. Another order, even of nearly the same energy, can halve or double a heavy mass.", "Coordinates of k are in the reciprocal axes of the conventional cell.", "The remaining notes are on the crystal's structure and ground state.", "r²SCAN can choose the wrong magnetic order, or give one to a crystal that really has none."], "caution": "Some of these results are doubtful; see the notes after them.", "values": {"electron_mass_mₑ": 0.95, "electron_masses_by_direction_mₑ": {"along c": 0.73, "along b": 0.98, "along a": 1.3}, "electron_density_of_states_mass_mₑ": 1.3, "effective_density_of_conduction_states_at_300_K_per_cm3": 3.7e+19, "conduction_bottom_at": "near k = (0.11, 0.04, 0)", "distance_to_the_next_conduction_band_of_its_spin_eV": 0.07, "hole_mass_mₑ": 3.1, "hole_masses_by_direction_mₑ": {"along c": 2.1, "along a": 3.6, "along b": 4.8}, "hole_density_of_states_mass_mₑ": 4.4, "effective_density_of_valence_states_at_300_K_per_cm3": 2.3e+20, "valence_top_at": "zone-boundary point k = (0, 0.5, 0)", "distance_to_the_next_valence_band_of_its_spin_eV": 0.12}, "structure": {"cell": {"a": 6.095, "b": 4.765, "c": 9.823}, "sites": [["Fe", "4a", 0.0723, 0.1856, 0.434], ["Ge", "4a", -0.003, 0.2497, 0.9019], ["O", "4a", 0.1254, 0.9238, 0.9611], ["Se", "4a", 0.22, 0.5266, 0.241]], "relaxed_in": "r²SCAN", "starting_structure": "a calculated one from the Open Quantum Materials Database"}, "ground_state": {"method": "r²SCAN", "program": "dft", "energy_above_hull_meV_per_atom": 190, "magnetic_order": "antiferromagnetic"}, "notes_on_the_results": {"notes": ["HSE06 puts the valence top near k = (0.09, 0, 0), so the holes' masses may differ from these.", "The gap of these bands, 0.72 eV, is well under HSE06's, 1.75, but HSE06 can overstate the gaps of such compounds, so either may be the nearer.", "The remaining notes are on the crystal's structure and ground state.", "The crystal's relaxation moved far from the starting structure.", "Without a U, the gap in r²SCAN of a compound with moments on an open d shell can be several times too narrow."]}, "run_times": {"this_property": ["r²SCAN single point with band energies, 7 runs (16 atoms, 140 k-points, spin-polarised): from 35 s (bands at 5 k-points) to 3.1 min (bands at 255 k-points) on 16 vCPUs (Intel Xeon), summing to 13 min.", "BoltzTraP2, band interpolation and Boltzmann transport (16 atoms, 10 bands, 568 irreducible k-points): 29 s on 4 vCPUs (AMD EPYC).", "Together these used 3.5 vCPU-hours."]}}